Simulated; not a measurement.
{"formula": "Ba3Zn4In2", "space_group": "C2/m", "property": "orbital make-up of the electronic states", "method": {"name": "r²SCAN, with Löwdin's projections of the states", "program": "our DFT code", "known_error": "In our tests on 61 crystals, our DFT code and VASP agreed within 0.05 eV on a centre and 1 point on a share nine times in ten, but another choice of orbitals often changes a share by 10 to 60% of itself, and typically moves a centre by 0.1 eV, or by 0.3 for an early metal's d and 0.7 for a metal's p."}, "notes": ["Our DFT code projects the states on free atoms' orbitals, made orthogonal by Löwdin's method, and our own script averages over energy, so counts and shares are approximate.", "A shell's centre is the mean energy of the middle 80% of its filled states, over all its element's atoms, and its marks are the means around their 10% and 90% points. Its count includes its share of the bonds, so a formally empty shell has one too.", "In our tests against measurement (in arXiv:1505.05245 and arXiv:2007.11150), r²SCAN put the d states of Zn and Cd 1.6 to 3.2 eV too high.", "Energies are from the Fermi level, and states are counted down to −17 eV. A shell may have gaps between its marks, so its centre is a mean and needn't be a level. Weight in a distant band can pull a mark far out, and the centre too.", "Densities of states are of both spins, and are converged to about 5%, except beside narrow peaks and in dips. Those at the Fermi level are averaged over about 0.1 eV, so beside a steep edge they take in its tail.", "The rest of the states lies in shells that aren't named, such as most elements' outer s, or in no orbital, as between the atoms. Most metals' empty p shells aren't projected on, so their neighbours' counts and shares take in part of that weight.", "The empty d shell of Ba is projected on for the shares, and not for the counts.", "The d shell of Ba is wide enough to take in part of the neighbours' states, so its weight at the Fermi level can be too high.", "These states are calculated without spin–orbit coupling, which would split Ba 5p and In 5p."], "values": {"filled_shells": {"Ba 5p": {"electrons_per_atom": 6.0, "centre_eV": -13.95, "lower_mark_eV": -14.3, "upper_mark_eV": -13.6}, "Zn 3d": {"electrons_per_atom": 10.0, "centre_eV": -7.22, "lower_mark_eV": -7.5, "upper_mark_eV": -7.1}, "In 5s": {"electrons_per_atom": 1.7, "centre_eV": -5.19, "lower_mark_eV": -7.4, "upper_mark_eV": -2.0}, "In 5p": {"electrons_per_atom": 3.3, "centre_eV": -1.63, "lower_mark_eV": -5.6, "upper_mark_eV": -0.2}}, "states_at_the_fermi_level_per_eV_per_atom": 0.74, "mean_states_per_eV_per_atom_in_ranges_from_the_fermi_level": {"−1.5 to 0 eV": 0.6, "−0.3 to 0 eV": 0.78, "0 to 0.3 eV": 0.65, "0 to 1.5 eV": 0.58}, "shares_at_the_fermi_level_percent": {"Ba 5d": 40, "In 5p": 33, "In 5s": 1, "the rest": 25}, "states_at_the_fermi_level_per_eV_per_atom_of_its_element": {"Ba 5d": 0.89, "Zn 3d": 0.008, "In 5s": 0.034, "In 5p": 1.08}}, "structure": {"cell": {"a": 12.729, "b": 4.769, "c": 9.447, "beta": 110.75}, "sites": [["Ba", "2a", 0, 0, 0], ["Ba", "4i", 0.3782, 0, 0.3157], ["Zn", "4i", 0.1178, 0, 0.4225], ["Zn", "4i", 0.2681, 0, 0.9418], ["In", "4i", 0.3316, 0, 0.6827]], "relaxed_in": "r²SCAN", "starting_structure": "a calculated one from the Alexandria database"}, "ground_state": {"method": "r²SCAN", "program": "our DFT code", "energy_above_hull_meV_per_atom": 72, "magnetic_order": "none"}, "notes_on_the_results": {"notes": ["Within 1.5 eV of the Fermi level the density of states, per eV and atom and averaged over about 0.1 eV, is highest (0.78) at −0.20 eV. It stays above half of that from −1.33 to +1.48 eV. Within 1.5 eV of the Fermi level it is lowest (0.31) at the lower end of that range."]}, "run_times": {"this_property": ["Our DFT code, r²SCAN single point with density of states, 2 runs (9 atoms, 256 k-points, 1,800-point k-mesh for the density of states): 55 to 57 s each on 16 vCPUs (AMD EPYC).", "Of these, the runs added for the analysis of the shells (methods run: r²SCAN) used 15 vCPU-minutes.", "Of these, the runs added for the analysis of the Fermi level (methods run: r²SCAN) used 15 vCPU-minutes.", "A calculation may also rest on runs that weren't added for it."]}}